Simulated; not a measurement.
{"formula": "FeCo3Pt4", "space_group": "Pmma", "property": "electric field gradients and quadrupole couplings", "method": {"name": "r²SCAN", "program": "dft", "known_error": "These runs use the DFT code's usual PAW data, as the ground state did."}, "notes": ["The gradients are for atoms at rest. Vzz is the tensor's principal value of largest size. A coupling is the size of eQVzz/h, for the isotope's tabulated quadrupole moment Q (Stone, IAEA, INDC(NDS)-0833, 2021). A site's number counts its element's sites in the structure's order.", "Spin–orbit coupling is left out, which can move the gradients at and beside Pt. In our tests it moved some heavy elements' by next to nothing, and Bi's in Bi₂Se₃ by over half.", "The gradients are those of the magnetic state, whose order, uneven filling of the orbitals or slight distortion can give a site a gradient or an asymmetry that the structure's symmetry forbids. Where it makes a site's atoms differ, the largest is given. An NQR line leaves out the hyperfine field of that order, which would split it.", "The remaining notes are on the crystal's structure and ground state.", "r²SCAN puts the magnetic metals Cr, Fe and Co too low in energy beside many of their compounds, so one that has been made can seem unstable, most of all where that element is among its competing phases.", "r²SCAN can give a metal moments that are too large, or that the real one lacks, and can choose the wrong order."], "caution": "Some of these results are doubtful; see the notes after them.", "structure": {"cell": {"a": 8.664, "b": 5.397, "c": 4.62}, "sites": [["Fe", "2a", 0, 0, 0], ["Co", "2b", 0, 0.5, 0], ["Co", "2e", 0.25, 0, 0.3403], ["Co", "2f", 0.25, 0.5, 0.3319], ["Pt", "4h", 0, 0.2517, 0.5], ["Pt", "4k", 0.25, 0.2512, 0.8498]], "relaxed_in": "r²SCAN", "starting_structure": "a calculated one from the Alexandria database"}, "values": {"sites": {"Fe": {"Vzz_1e21_V_per_m2": -0.9, "asymmetry": 0.52}, "Co1": {"Vzz_1e21_V_per_m2": 5.23, "asymmetry": 0.59, "isotope": "59Co", "quadrupole_coupling_size_MHz": 53.1, "highest_NQR_line_MHz": 11.0}, "Co2": {"Vzz_1e21_V_per_m2": 2.75, "asymmetry": 0.81, "isotope": "59Co", "quadrupole_coupling_size_MHz": 28.0, "highest_NQR_line_MHz": 5.57}, "Co3": {"Vzz_1e21_V_per_m2": -1.23, "asymmetry": 0.18, "isotope": "59Co", "quadrupole_coupling_size_MHz": 12.5, "highest_NQR_line_MHz": 2.66}, "Pt1": {"Vzz_1e21_V_per_m2": 5.78, "asymmetry": 0.49, "Vzz_axis": "at 45° to its shortest bond (to Co)"}, "Pt2": {"Vzz_1e21_V_per_m2": 4.43, "asymmetry": 0.27, "Vzz_axis": "along c"}}}, "ground_state": {"method": "r²SCAN", "program": "dft", "energy_above_hull_meV_per_atom": 14, "magnetic_order": "ferromagnetic"}, "notes_on_the_results": {"notes": ["At Pt1, a coarser mesh of k-points changes the gradient by 7%.", "At Pt2, a coarser mesh of k-points changes the gradient by 11%.", "By Löwdin's projections in the DFT code, Pt1's d orbitals hold 9.05 electrons, and dxy + dx²−y² − (dxz + dyz)/2 − dz² is −0.04, with z along the axis of Vzz; Pt2's d orbitals hold 9.04 electrons, and dxy + dx²−y² − (dxz + dyz)/2 − dz² is −0.03, with z along the axis of Vzz. These counts move charge from anions to cations, so they compare only between sites with like neighbours, and to about 0.03 electron. A positive imbalance makes Vzz more positive, but uneven p orbitals, which aren't counted, often outweigh it.", "The gradient at Pt1 and Pt2 is what is left of large parts that cancel.", "At Fe, Co1, Co2 and Co3, a coarser mesh of k-points may change the gradient by up to a quarter, or by 0.04 × 10²¹ V/m² where it is small.", "We haven't compared a gradient at Pt1 and Pt2 with measurement, so the known error doesn't cover it.", "Where the asymmetry is near 1, Vzz's sign and axis say little."]}, "run_times": {"this_property": ["r²SCAN single point with electric field gradients (16 atoms, 900 k-points, spin-polarised): 4.4 min on 16 vCPUs (Intel Xeon).", "r²SCAN single point with electric field gradients on a coarser k-mesh as a check (16 atoms, 432 k-points, spin-polarised): 2.1 min on 16 vCPUs (Intel Xeon).", "r²SCAN single point (16 atoms, 432 k-points, spin-polarised): 91 s on 16 vCPUs (AMD EPYC).", "Together these used 2.2 vCPU-hours."]}}